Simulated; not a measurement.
{"formula": "CuI", "space_group": "F-43m", "property": "the electronic and static permittivities, Born charges and optical vibrations at Γ", "method": {"name": "the dielectric response, starting from the crystal as relaxed in r²SCAN+D4", "program": "our DFT code", "run_in": "r²SCAN+D4", "as_run": ["Our DFT code calculated the response to a field by perturbation theory in r²SCAN, and the vibrations at Γ from displacements in r²SCAN+D4, for the relaxed crystal."], "by_quantity": ["birefringence: r²SCAN, of the electrons alone, at long wavelengths; in size", "electronic permittivity: r²SCAN", "refractive index: r²SCAN, of the electrons alone, at long wavelengths"], "in_general": "Perturbation theory gives the electronic permittivity and, except in most magnets, the Born charges. Where it can't take the ground state's functional, another stands in. Harmonic vibrations give the ions' part. Against measurements, r²SCAN's electronic permittivity was typically 5% off (HSE06's 2%), at worst 31% high or 66% low, and the top frequency 3%. Across 120 crystals, r²SCAN's static permittivity was typically 4% off below 20, and 21% above. Our DFT code gives the electrons' response and force constants. A repeat uses VASP. Our own scripts take slopes where runs give only forces or Berry phases, impose symmetry and sum rules, find the modes, and apply Gonze and Lee's formulas."}, "notes": ["Our DFT code calculated the response to a field by perturbation theory in r²SCAN, and the vibrations at Γ from displacements in r²SCAN+D4, for the relaxed crystal."], "values": {"electronic_permittivity": "5.74 (in r²SCAN)", "static_permittivity": 6.9, "refractive_index": "2.396 (in r²SCAN)", "birefringence": "0 (in r²SCAN)", "lowest_optical_vibration_at_Γ_in_cm⁻¹": 136, "highest_vibration_at_Γ_without_the_longitudinal_shift_in_cm⁻¹": 136, "highest_vibration_at_Γ_with_the_longitudinal_shift_in_cm⁻¹": 149}, "structure": {"cell": {"a": 5.993}, "sites": [["Cu", "4a", 0, 0, 0], ["I", "4c", 0.25, 0.25, 0.25]], "relaxed_in": "r²SCAN+D4", "starting_structure": "a measured one from the Crystallography Open Database"}, "notes_on_the_results": {"notes": ["Electronic permittivity ε∞, with the ions held: 5.74. Well below the gap and above the vibrations, the mean gives a refractive index of 2.396.", "Born charges in e, as means over directions: Cu +1.01, I −1.01.", "Static permittivity, with the ions free and the cell held: 6.95. The ions' part comes from the vibration at 136 cm⁻¹, whose kinetic energy is 67% Cu and 33% I.", "Optical vibrations at Γ, without the longitudinal shift, in cm⁻¹: 136* (×3). Those marked * are infrared-active. With the field that a long polar wave brings, the highest frequency in any direction is 149 cm⁻¹."]}, "run_times": {"this_calculation": ["Our DFT code, r²SCAN+D4 finite-difference Γ-point phonons with their ground state (2 atoms, 7×7×7 k-mesh): 27 s on 4 vCPUs (Intel Xeon).", "Our DFT code, r²SCAN DFPT permittivity and Born charges with their ground state (2 atoms, 7×7×7 k-mesh, 8×8×8 k-mesh for the field's response in a reduced basis): 32 s on 4 vCPUs (Intel Xeon).", "Together these used 3.9 vCPU-minutes."]}}